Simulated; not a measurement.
{"formula": "FeRuRh2Ir4", "space_group": "P4/mmm", "property": "magnetocrystalline anisotropy and orbital moments", "method": {"name": "r²SCAN with spin–orbit coupling, in the projected form, by second variation, summed by tetrahedra", "program": "dft", "known_error": "On 20 ferromagnetic metals in our tests, given their measured structures and orders, it had the measured easy direction for 16 and the anisotropy constant within a factor of two for 10, but another order can reverse its sign. r²SCAN has no unique form for spins that can tilt. On 60 random magnets with small cells, in the DFT code but with smearing, older PAW data and coarser k-meshes, the spin–orbit part in its multicollinear form, which we trust less, differed from the projected form's by a median of 21%, and had the other sign for 6. In the projected form, second variation came within 10% of self-consistent runs for 56 of the 58 of those that had both."}, "notes": ["These values belong to the calculated collinear order, which may well not be the real one, and another order would have others.", "In the calculated order, spins are opposed in half of the Fe–Fe pairs at 3.80 Å and in all at 5.37 Å. The real crystal's pattern can be another.", "With so heavy an element, second variation can be a third off a self-consistent result.", "The anisotropy is for 0 K, and includes the dipolar energy. We haven't tested the orbital moments against measurements.", "An element's sites are numbered as they come in the structure.", "The remaining notes are on the crystal's structure and ground state.", "r²SCAN puts the magnetic metals Cr, Fe and Co too low in energy beside many of their compounds, so one that has been made can seem unstable, most of all where that element is among its competing phases.", "r²SCAN can give a metal moments that are too large, or that the real one lacks, and can choose the wrong order."], "structure": {"cell": {"a": 3.798, "c": 7.634}, "sites": [["Fe", "1a", 0, 0, 0], ["Ru", "1c", 0.5, 0.5, 0], ["Rh", "1b", 0, 0, 0.5], ["Rh", "1d", 0.5, 0.5, 0.5], ["Ir", "4i", 0, 0.5, 0.2472]], "relaxed_in": "r²SCAN", "starting_structure": "a calculated one from the Alexandria database"}, "values": {"anisotropy_constant_MJ_per_m3": 2.6, "anisotropy_energy_meV_per_magnetic_atom": 1.8, "easy_axis": "a", "hard_axis": "c", "direction_is_clear_of_the_k_point_error": true, "orbital_moments_μB": {"spins along a": {"Fe": 0.09, "Rh1": -0.002, "Ir": 0.006}, "spins along b": {"Fe": 0.1, "Rh1": 0.003, "Ir": -0.004}}}, "ground_state": {"method": "r²SCAN", "program": "dft", "energy_above_hull_meV_per_atom": 60, "magnetic_order": "antiferromagnetic"}, "notes_on_the_results": {"notes": ["Spin–orbit coupling is added to the collinear state by second variation. In r²SCAN the spin moments within atomic spheres are Fe ±3.11; Ir ±0.09 and 0.00 μB.", "The easiest direction is a. Spins along b cost 1.78 meV per magnetic atom more, and along c, the hardest, 1.88. The barrier between the first two is K = 2.60 MJ/m³, to within about 0.14 from the k-points and how they are summed. The order has less symmetry than the crystal, and this is for the domain whose spins are reversed by the shortest step along b and kept by that along a.", "In meV per magnetic atom, the energy along b less that along a is made of +1.59 from spin–orbit coupling in second variation with smearing, +0.15 from removing the smearing and +0.05 from the dipolar fields between the atoms (without a sample's shape). Half the change in each element's spin–orbit energy is Fe −0.24, Ru +0.28, Rh +0.40, Ir +0.82. That splits what two elements cause together equally between them, and would add up to the first part if second order were exact.", "Orbital moments are means over a site's atoms, projected on orthogonalised (Löwdin) atomic orbitals, in second variation, and positive where parallel to the atom's spin.", "The dipolar part is summed over the spin density of the run without spin–orbit coupling. It leaves out each atom's field on itself, taking an atom to be all the points that lie nearest to it.", "In its projected form, r²SCAN sees the spin density only along the direction that is being tested, so a tilt of the spins away from that direction has no exchange field.", "By the DFT code's own check, second variation's spin–orbit part may be off even in sign, through terms of higher order in the coupling or too coarse a k-mesh.", "The finest k-mesh has 6,750 points. The directions' energies are summed on it by tetrahedra, which have no smearing but converge more slowly with the k-mesh. The density, the spin and orbital moments and the elements' shares have a Gaussian smearing of 0.1 eV. The PAW data and the cutoff, of 627 eV, are the defaults of the DFT code."]}, "run_times": {"this_property": ["r²SCAN single point (16 atoms, 250 k-points, spin-polarised): 69 s on 8 vCPUs (Intel Xeon).", "NumPy and SciPy, dipolar sum over the spin density: 11 s on 8 vCPUs (Intel Xeon).", "r²SCAN single point with force-theorem magnetic anisotropy, continued from the converged state, 2 runs (16 atoms, 250 k-points, spin-polarised): 11 min (2,000-point k-mesh for the non-self-consistent bands) and 20 min (6,750-point k-mesh for the non-self-consistent bands) on 8 vCPUs (Intel Xeon).", "Together these used 4.3 vCPU-hours."]}}